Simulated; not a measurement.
{"formula": "Pb3SnTe4", "space_group": "Pm-3m", "property": "orbital make-up of the electronic states", "method": {"name": "r²SCAN+rVV10, with Löwdin's projections of the states", "program": "our DFT code", "known_error": "In our tests on 61 crystals, our DFT code and VASP agreed within 0.05 eV on a centre and 1 point on a share nine times in ten, but another choice of orbitals often changes a share by 10 to 60% of itself, and typically moves a centre by 0.1 eV, or by 0.3 for an early metal's d and 0.7 for a metal's p."}, "notes": ["Our DFT code projects the states on free atoms' orbitals, made orthogonal by Löwdin's method, and our own script averages over energy, so counts and shares are approximate.", "A shell's centre is the mean energy of the middle 80% of its filled states, over all its element's atoms, and its marks are the means around their 10% and 90% points. Its count includes its share of the bonds, so a formally empty shell has one too.", "Energies are from the valence-band top, and states are counted down to −17 eV. A shell may have gaps between its marks, so its centre is a mean and needn't be a level. Weight in a distant band can pull a mark far out, and the centre too.", "The shares of the highest filled and the lowest empty state are means over any states that are degenerate with them. Those within 0.3 eV can differ, since a flatter band nearby can outweigh that state.", "The rest of the states lies in shells that aren't named, such as most elements' outer s, or in no orbital, as between the atoms.", "These states are calculated without spin–orbit coupling, which would split Pb 6p, Sn 5p and Te 5p, and could mix or swap the make-up of the band edges.", "The remaining notes are on the crystal's structure and ground state.", "Without spin–orbit coupling, the gap in r²SCAN+rVV10 of a compound of Pb, Bi or Po can be far wider than the real one, as it is in PbTe and Bi₂Te₃.", "With spin–orbit coupling a gap in r²SCAN+rVV10 is usually too narrow, so it needn't be nearer the real one than the gap without."], "caution": "Some of these results are doubtful; see the notes after them.", "values": {"filled_shells": {"Pb 6s": {"electrons_per_atom": 1.9, "centre_eV": -8.34, "lower_mark_eV": -10.9, "upper_mark_eV": -2.8}, "Pb 6p": {"electrons_per_atom": 1.8, "centre_eV": null, "lower_mark_eV": null, "upper_mark_eV": -2.0}, "Sn 5s": {"electrons_per_atom": 1.9, "centre_eV": -6.64, "lower_mark_eV": -9.3, "upper_mark_eV": -1.4}, "Sn 5p": {"electrons_per_atom": 1.9, "centre_eV": null, "lower_mark_eV": null, "upper_mark_eV": -1.7}, "Te 5s": {"electrons_per_atom": 1.8, "centre_eV": -11.51, "lower_mark_eV": -12.5, "upper_mark_eV": -8.1}, "Te 5p": {"electrons_per_atom": 4.4, "centre_eV": -2.87, "lower_mark_eV": -6.1, "upper_mark_eV": -1.3}}, "shares_within_0.3_eV_of_the_valence_band_top_percent": {"Te 5p": 63, "Sn 5s": 35, "the rest": 2}, "shares_within_0.3_eV_of_the_conduction_band_bottom_percent": {"Sn 5p": 42, "Pb 6p": 34, "Te 5s": 15, "Te 5p": 4, "Sn 5s": 1, "the rest": 4}, "shares_of_the_highest_filled_state_percent": {"Te 5p": 63, "Sn 5s": 35, "the rest": 2}, "shares_of_the_lowest_empty_state_percent": {"Sn 5p": 54, "Pb 6p": 22, "Te 5s": 20, "the rest": 4}}, "structure": {"cell": {"a": 6.454}, "sites": [["Pb", "3c", 0, 0.5, 0.5], ["Sn", "1a", 0, 0, 0], ["Te", "1b", 0.5, 0.5, 0.5], ["Te", "3d", 0.5, 0, 0]], "relaxed_in": "r²SCAN+rVV10", "starting_structure": "an ordered model of a disordered alloy, made by putting other elements into a structure from the Materials Project or the Crystallography Open Database and relaxing it with the learned potential PET-OMat"}, "ground_state": {"method": "r²SCAN+rVV10", "program": "our DFT code", "energy_above_hull_meV_per_atom": 5, "magnetic_order": "none"}, "notes_on_the_results": {"notes": ["Part of Pb 6p lies far down, among the s bands, which pull its lower mark down to −11.2 eV, and can pull its centre too, which comes out at −4.15 eV, so neither is given as a value.", "Part of Sn 5p lies far down, among the s bands, which pull its lower mark down to −10.3 eV, and can pull its centre too, which comes out at −3.87 eV, so neither is given as a value.", "At the valence-band top the band is so light that few k-points lie near it, so the shares within 0.3 eV of it may be off by 10 points."]}, "run_times": {"this_property": ["Our DFT code, r²SCAN+rVV10 single point with density of states (8 atoms, 5×5×5 k-mesh, 9×9×9 k-mesh for the density of states): 7 s on 16 vCPUs (AMD EPYC)."]}}